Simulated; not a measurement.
{"formula": "C8H18N12", "space_group": "P-1", "property": "spin–orbit splittings at the band edges", "method": {"name": "r²SCAN with spin–orbit coupling", "program": "dft", "known_error": "In our tests on 11 semiconductors with no atom heavier than tellurium, r²SCAN's split-off energies were typically 5% under the measured ones (in Carrier and Wei, arXiv:cond-mat/0403409), while its gaps are usually too narrow, and its spin splittings have had only one test against measurement (Sakano et al., arXiv:1205.3005)."}, "notes": ["The bands, and so the gap, were made self-consistent with spin–orbit coupling, with no atom moved.", "The crystal has an inversion, which with time reversal keeps every level twofold, so no band's spins are split.", "Coordinates of k are in the reciprocal axes of the conventional cell.", "The remaining notes are on the crystal's structure and ground state.", "In a crystal of molecules, the gap in r²SCAN+rVV10 was typically 35 to 45% narrower than by G₀W₀ in our tests."], "structure": {"cell": {"a": 8.683, "b": 8.87, "c": 9.462, "alpha": 67.64, "beta": 85.19, "gamma": 71.12}, "sites": [["C", "2i", 0.0472, 0.3452, 0.2289], ["C", "2i", 0.1324, 0.0515, 0.7818], ["C", "2i", 0.1455, 0.4415, 0.2689], ["C", "2i", 0.2649, 0.2355, 0.0782], ["C", "2i", 0.2708, 0.0841, 0.3539], ["C", "2i", 0.3409, 0.3641, 0.0933], ["C", "2i", 0.3801, 0.1877, 0.3616], ["C", "2i", 0.4047, 0.3874, 0.6975], ["H", "2i", 0.0232, 0.5804, 0.8795], ["H", "2i", 0.0353, 0.7606, 0.3823], ["H", "2i", 0.0349, 0.6962, 0.6822], ["H", "2i", 0.0883, 0.1171, 0.1955], ["H", "2i", 0.1079, 0.5771, 0.1943], ["H", "2i", 0.1373, 0.2847, 0.6366], ["H", "2i", 0.1312, 0.431, 0.3873], ["H", "2i", 0.1869, 0.2871, 0.9752], ["H", "2i", 0.1919, 0.0643, 0.4506], ["H", "2i", 0.2825, 0.4951, 0.0135], ["H", "2i", 0.3398, 0.9605, 0.3472], ["H", "2i", 0.3566, 0.117, 0.0804], ["H", "2i", 0.3801, 0.1925, 0.4752], ["H", "2i", 0.4138, 0.1426, 0.8214], ["H", "2i", 0.43, 0.7932, 0.1319], ["H", "2i", 0.4707, 0.3265, 0.072], ["H", "2i", 0.4464, 0.4562, 0.289], ["H", "2i", 0.5056, 0.1313, 0.3355], ["N", "2i", 0.0528, 0.9362, 0.8419], ["N", "2i", 0.0849, 0.1927, 0.6504], ["N", "2i", 0.1443, 0.8136, 0.9658], ["N", "2i", 0.1636, 0.1879, 0.2126], ["N", "2i", 0.2429, 0.6086, 0.5272], ["N", "2i", 0.27, 0.0035, 0.8644], ["N", "2i", 0.2701, 0.4391, 0.6096], ["N", "2i", 0.2718, 0.8538, 0.979], ["N", "2i", 0.3202, 0.3659, 0.249], ["N", "2i", 0.3502, 0.6622, 0.5609], ["N", "2i", 0.4539, 0.5252, 0.6687], ["N", "2i", 0.4796, 0.2269, 0.7932]], "relaxed_in": "r²SCAN+rVV10", "starting_structure": "a measured one from the Crystallography Open Database"}, "values": {"r²SCAN_gap_without_the_coupling_eV": 3.91, "r²SCAN_gap_with_the_coupling_eV": 3.91, "valence_top_at": "zone-boundary point k = (0, 0.5, 0.5)", "conduction_bottom_at": "near k = (0.25, −0.33, 0.08)", "valence_spin_splitting_meV": 0, "valence_spin_splitting_coefficient_α_eV_Å": 0, "conduction_spin_splitting_meV": 0, "conduction_spin_splitting_coefficient_α_eV_Å": 0}, "ground_state": {"method": "r²SCAN+rVV10", "program": "dft", "energy_above_hull_meV_per_atom": 212, "magnetic_order": "none"}, "notes_on_the_results": {"notes": ["Without the coupling, neither edge is a threefold level that lies clear of the other bands, so no split-off energy is given.", "The remaining notes are on the crystal's structure and ground state.", "Its volume ends 5% smaller than in the measured structure from which it began. The calculation leaves out thermal and zero-point expansion."]}, "run_times": {"this_property": ["r²SCAN single point, 2 runs (76 atoms): 7 s (18 k-points) and 26 s (72 k-points) on 16 vCPUs (AMD EPYC).", "r²SCAN single point with band energies, 2 runs (76 atoms, 18 k-points): 22 s (bands at 60 k-points) and 36 s (bands at 97 k-points) on 16 vCPUs (AMD EPYC).", "r²SCAN+SOC single point with band energies (76 atoms, 18 k-points, with a search for the band edges over many further k-points): 32 s on 16 vCPUs (AMD EPYC).", "Together these used 33 vCPU-minutes."]}}